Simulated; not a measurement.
{"formula": "Hg2SnS2Br2", "space_group": "P2_1/c", "property": "band gap under pressure", "method": {"name": "r²SCAN+rVV10, from cells of slightly less and more volume with the shape and atoms relaxed, at 0 K", "program": "dft", "known_error": "In our tests of r²SCAN on nine mostly stiff crystals without moments, the gap's dE/d ln V was on average 1.0 eV from the measured one and its dE/dP 7 meV per GPa, though a soft crystal's error per GPa can be many times that."}, "notes": ["The slopes leave out spin–orbit coupling, which can change them.", "The remaining notes are on the crystal's structure and ground state.", "The gap in r²SCAN+rVV10 is typically 20 to 30% too narrow, by our tests."], "caution": "The crystal's structure or ground state is in some doubt; see the notes after the results.", "values": {"gap_slope_with_pressure_meV_per_GPa": -52.4, "gap_slope_with_log_volume_eV": 1.25, "least_direct_gap_slope_with_log_volume_eV": 1.22, "hydrostatic_bulk_modulus_GPa": 23.8}, "structure": {"cell": {"a": 9.296, "b": 8.065, "c": 12.506, "beta": 123.79}, "sites": [["Hg", "4e", 0.0845, 0.1806, 0.1249], ["Hg", "4e", 0.2643, 0.0567, 0.8898], ["Sn", "4e", 0.3555, 0.5859, 0.0791], ["S", "4e", 0.2027, 0.5844, 0.5254], ["S", "4e", 0.3543, 0.1889, 0.7678], ["Br", "4e", 0.0535, 0.1084, 0.3795], ["Br", "4e", 0.3956, 0.6744, 0.8786]], "relaxed_in": "r²SCAN+rVV10", "starting_structure": "a calculated one from the Materials Project"}, "ground_state": {"method": "r²SCAN+rVV10", "program": "dft", "energy_above_hull_meV_per_atom": 8, "band_gap_eV": 2.09, "band_gap_with_spin_orbit_eV": 2.08, "magnetic_order": "none"}, "notes_on_the_results": {"notes": ["With 2% less and more volume (steps of 0.02 in ln V), and the shape and atoms relaxed, the pressure changes by +0.51 and −0.44 GPa, which is a bulk modulus of 23.8 GPa. Each 1% of volume changes a by 0.52%, b by 0.20% and c by 0.38%, and the angles too.", "The r²SCAN+rVV10 gap changes by −23 meV when squeezed and by +27 meV when stretched, so dE/d ln V is 1.25 eV and dE/dP is −52.4 meV per GPa.", "The least direct gap changes by −23 meV when squeezed and by +26 meV when stretched, so its dE/d ln V is 1.22 eV and its dE/dP is −51.2 meV per GPa.", "The remaining notes are on the crystal's structure and ground state.", "Learned potentials relaxed some other structures of this formula and put them higher, and DFT didn't calculate them, so one may still be lower."]}, "run_times": {"this_property": ["r²SCAN+rVV10 relaxation in a fixed cell, 9 runs (28 atoms, 54 k-points): from 11 s (1 step) to 1.9 min (6 steps) on 16 vCPUs, summing to 8.9 min.", "r²SCAN+rVV10 single point with band energies, 3 runs (28 atoms, 18 k-points, bands at 26 k-points): 21 to 30 s each on 16 vCPUs (Intel Xeon), summing to 79 s.", "Together these used 2.7 vCPU-hours."]}}